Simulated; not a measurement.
{"film": "amorphous La₂Si₂O₇", "guest": "Y", "method": "Plane-wave PAW DFT in our DFT code, at Γ, in fixed periodic cells with one added atom of the guest. Many starts were proposed by a learned potential, and r²SCAN found every structure here, with a cutoff of 330 eV, coarse grids and a held total spin. Energies are single points at those structures, with a free spin and the program's search for lower electronic states, in r²SCAN, r²SCAN+rVV10 and PBEsol at 570 eV, and in HSE06 and DD-PBE0 at 510 eV. (The cutoffs are smooth, and the program's warnings quote their upper ends, 10% higher.) Another method may prefer another site, spin or path than r²SCAN's. DD-PBE0 is PBE0 with 1/ε∞ of exact exchange, here 0.31. A full shell with a wide gap was tested for a magnetic state only in r²SCAN. There is no spin–orbit coupling, and no thermal or zero-point term. A cell's highest filled and lowest empty Kohn–Sham levels are given where they lie at the guest, shifted for its images, which can put them outside the gap.", "cells": "The film is modelled by 6 periodic cells, with no surface, which were chosen from 8 for a low energy, a wide gap and few dangling bonds. First the learned potential PET-MAD-S 1.6 quenched them from the melt at a median rate of about 70 K/ps, with springs to keep hot anions from pairing. r²SCAN, in an earlier build of our DFT code, then aged each by keeping whichever of over 100 local disturbances lowered it, and r²SCAN+rVV10 relaxed it to zero stress. This record uses 2 of them.", "check_against_measurements": "We found no measured energy of solution or charge level to check these against. Ten ions' bonds in silica, two silicate glasses and As₂Se₃ were a mean of 3.7% from those in X-ray absorption, and mostly too long, which missed our mark of 3%. The measured ions have compensating charges nearby, which these lack, and six are in a glass of another composition.", "known_errors": "Cells scatter by a median 0.14 eV, and in 10 trials another seed's first search moved the stablest energy by a mean of 0.15 eV (each about 6% of a typical one), and at worst by 0.65 eV. In cells four times as large, 9 energies at charge +1 moved by a mean of 0.02 eV (about 1%), 16 at +2 by 0.10 eV (2%), and 10 at higher charges by 0.25 eV (5%), and at worst by 0.53 eV. About a tenth of charged sites have a potential that is centred away from the guest, and can be further off. VASP's r²SCAN, at the same structures, differed from 21 energies of solution by a mean of 0.04 eV (1.5%). A search twice as hard found a site over 0.1 eV lower for 16 of 81 charges, and ended that much higher for 3. Real films have rarer and deeper sites, and other defects, than a few small cells do, and their density may differ.", "film_alone": {"atoms_in_a_cell": {"La": 20, "O": 70, "Si": 20}, "density_g_per_cm3": 4.71, "r²SCAN_permittivity_at_Γ_as_a_median_of_three_cells": {"static": 13.55, "optical": 3.24}, "gap_at_Γ_eV": {"r²SCAN": 4.78, "r²SCAN+rVV10": 4.72, "PBEsol": 4.19, "HSE06": 6.01, "DD-PBE0": 7.32}}, "definitions": "An energy of solution is that of moving one atom from its own crystal (hcp Y, relaxed in each semilocal method on a dense mesh), or from the vacuum, to the lowest site found in a cell. Any electrons go to or from the middle of that method's gap. A real contact sets another Fermi level, and each eV higher adds the charge × 1 eV, so a negative energy needn't mean that the metal dissolves. A charge is the whole cell's, and needn't be the guest's oxidation state. Its images are corrected by Kumagai and Oba's scheme. Charges from 0 to +3 were tried. A learned potential relaxed over 100 starts in a cell, in its voids and its bonds, and at each charge r²SCAN relaxed the lowest few and some others. In cell 1 r²SCAN also started from low sites found there for In, Ru and La. In cell 2 r²SCAN also started from low sites found there for Fe, La and Ir. The guest replaces no atom, so a slow reaction with the film could end lower. A charge has values only if r²SCAN leaves no loose electron, hole or spin in the film in at least half of the cells, though the film's own bonds may take up or give a pair of electrons. A level under 0 or over the gap lies in a band. Two of the film's atoms count as bonded up to 0.33 Å over their covalent radii's sum, unless both are Si, Ge, B or P and they share two or more N, O or C neighbours. A bond is listed as broken or made only if their distance also changes by over 0.5 Å, and a metal's contacts with metals, Si or Ge aren't listed.", "stablest_charge_at_mid-gap": {"r²SCAN": "+3", "r²SCAN+rVV10": "+3", "PBEsol": "+3", "HSE06": "+3", "DD-PBE0": "+3"}, "its_mean_energy_of_solution_eV": {"from_its_crystal": {"r²SCAN": -5.54, "r²SCAN+rVV10": -5.85, "PBEsol": -5.28}, "from_the_free_atom": {"r²SCAN": -9.65, "r²SCAN+rVV10": -10.19, "PBEsol": -9.9, "HSE06": -9.68, "DD-PBE0": -10.09}}, "references'_moments_μB": {"the_free_atom": 1.0, "an_atom_of_its_crystal": {"r²SCAN": 0.7, "r²SCAN+rVV10": 0.6, "PBEsol": 0.0}}, "mean_charge_levels_over_the_valence_edge_eV": {"r²SCAN": {"+3/+1": 3.74}, "r²SCAN+rVV10": {"+3/+1": 3.73}, "PBEsol": {"+3/+1": 3.27}, "HSE06": {"+3/+1": 4.45}, "DD-PBE0": {"+3/+1": 5.22}}, "methods_agree_on": {"the_stablest_charge": true, "the_sign_from_its_crystal": true, "the_sign_from_the_free_atom": true}, "by_charge": {"+1": {"mean_from_its_crystal_eV": {"r²SCAN": -2.84, "r²SCAN+rVV10": -3.12, "PBEsol": -2.93}, "mean_from_the_free_atom_eV": {"r²SCAN": -6.95, "r²SCAN+rVV10": -7.46, "PBEsol": -7.54, "HSE06": -6.79, "DD-PBE0": -6.96}, "r²SCAN_lowest_sites": {"cell 1": {"from_its_crystal_eV": -3.98, "charge_correction_in_that_eV": 0.09, "film's_bonds_changed": {"broken": {"La–O": 31, "Si–O": 1}, "made": {"La–O": 32}}, "neighbours_Å": "O 2.20, O 2.24, O 2.24, O 2.30, O 2.48, O 2.62, O 2.71, O 2.78", "guest's_Bader_charge_e": 2.27, "cell's_moment_μB": 0, "atoms_within_3.6_Å_of_the_guest_xyz": "O 1.60 0.22 1.49; O -0.25 0.08 -2.22; O -1.85 1.20 -0.36; O 0.38 -2.25 0.24; O -1.96 -1.48 -0.38; O 1.82 1.75 -0.72; O -1.43 -0.50 2.25; O 2.04 -0.85 -1.68; Si -1.20 -2.82 0.10; Si 1.19 -0.15 -2.86; Si -2.09 2.66 0.33; O -0.66 3.22 0.84; La 1.67 2.62 1.67"}, "cell 2": {"from_its_crystal_eV": -1.71, "charge_correction_in_that_eV": 0.19, "film's_bonds_changed": {"broken": {"La–O": 10, "Si–O": 2}, "made": {"La–O": 8, "Si–O": 1}}, "neighbours_Å": "O 2.19, O 2.20, O 2.23, O 2.28, O 2.35, O 2.41, O 2.68", "guest's_Bader_charge_e": 2.23, "cell's_moment_μB": 0, "atoms_within_3.6_Å_of_the_guest_xyz": "O -0.08 1.60 -1.49; O -1.42 -1.16 1.22; O -0.68 -1.25 -1.72; O 0.34 1.81 1.34; O 1.94 -0.31 1.28; O 1.88 -1.03 -1.10; O -2.48 0.98 0.30; Si -2.81 -0.58 0.62; Si 1.54 1.16 2.28; Si 2.99 -0.66 0.01; Si -2.22 -1.15 -2.20; Si -1.40 1.74 -2.49; O 0.63 0.02 3.30; O -3.14 -1.38 -0.82; O -2.49 0.47 -2.46; La 1.47 0.58 -3.22"}}}, "+3": {"mean_from_its_crystal_eV": {"r²SCAN": -5.54, "r²SCAN+rVV10": -5.85, "PBEsol": -5.28}, "mean_from_the_free_atom_eV": {"r²SCAN": -9.65, "r²SCAN+rVV10": -10.19, "PBEsol": -9.9, "HSE06": -9.68, "DD-PBE0": -10.09}, "r²SCAN_lowest_sites": {"cell 1": {"from_its_crystal_eV": -6.0, "charge_correction_in_that_eV": 0.81, "film's_bonds_changed": {"broken": {"La–O": 29}, "made": {"La–O": 31}}, "neighbours_Å": "O 2.20, O 2.21, O 2.22, O 2.30, O 2.51, O 2.59, O 2.60", "guest's_Bader_charge_e": 2.28, "cell's_moment_μB": 0, "atoms_within_3.6_Å_of_the_guest_xyz": "O -1.80 1.18 -0.44; O 1.67 0.16 1.43; O -0.15 -0.18 -2.21; O 0.39 -2.25 0.25; O -1.96 -1.51 -0.39; O -1.33 -0.52 2.17; O 1.82 1.68 -0.77; Si -1.19 -2.84 0.07; O 2.30 -0.88 -1.88; Si 1.27 -0.24 -2.94; O -0.64 3.20 0.74; Si -2.07 2.63 0.25; La 1.71 2.55 1.64; La -3.40 -0.07 1.06; Si 1.82 -3.10 0.13"}, "cell 2": {"from_its_crystal_eV": -5.07, "charge_correction_in_that_eV": 0.71, "film's_bonds_changed": {"broken": {"La–O": 19}, "made": {"La–O": 23}}, "neighbours_Å": "O 2.19, O 2.29, O 2.29, O 2.33, O 2.34, O 2.59, O 2.69", "guest's_Bader_charge_e": 2.32, "cell's_moment_μB": 0, "atoms_within_3.6_Å_of_the_guest_xyz": "O 1.78 0.63 1.11; O 0.24 -1.94 1.19; O 1.54 -0.94 -1.41; O -2.15 -0.89 -0.01; O -0.38 2.17 -0.80; O -0.57 0.73 2.42; O -1.33 -0.18 -2.33; Si -2.43 -1.11 -1.58; La 1.25 -0.86 3.16; Si 0.34 2.83 -2.09"}}}}, "charges_with_no_value": {"0": "In r²SCAN an electron lies in the film, away from the guest, in most or all of the cells.", "+2": "In r²SCAN an electron lies in the film, away from the guest, in most or all of the cells."}, "doubts": ["Some of these results are doubtful; see the notes after them."], "notes_on_the_results": {"doubts": ["At charge +1 in cell 1, in PBEsol, an electron lies in the film, away from the guest."]}, "run_times": ["the guest's starting places, by geometry alone, 2 runs: 11 to 12 s each on 4 vCPUs (AMD EPYC 9755).", "relaxations with a learned potential, and not DFT, 16 runs (111 atoms): 5 to 40 s each on one shared H100.", "relaxations at each charge, in r²SCAN at the searches' cutoff, in our DFT code, 2 runs (111 atoms): 84 to 89 s each on one H100.", "relaxations at each charge, in r²SCAN at the searches' cutoff, in our DFT code, 8 runs (111 atoms): 241 to 1,298 s each on 4 vCPUs (AMD EPYC 9755).", "relaxations of the film with the guest taken out, in r²SCAN at the searches' cutoff, in our DFT code, 6 runs (110 atoms): 311 to 613 s each on 4 vCPUs (AMD EPYC 9755).", "single points in r²SCAN, with the search for lower states, in our DFT code, 6 runs (110 atoms): 76 to 253 s each on 8 vCPUs (AMD EPYC 9755).", "single points in r²SCAN, then r²SCAN+rVV10, then PBEsol, with the search for lower states, in our DFT code, 8 runs (110 to 111 atoms): 94 to 464 s each on 8 vCPUs (AMD EPYC, AMD EPYC 9755, Intel Xeon).", "single points in HSE06, then DD-PBE0, with the search for lower states, in our DFT code, 2 runs (110 atoms): 14 to 22 s each on one H200.", "single points in HSE06, then DD-PBE0, with the search for lower states, in our DFT code, 6 runs (111 atoms): 18 to 41 s each on one H100.", "the free atom in r²SCAN, in our DFT code (1 atoms): 145 s on 8 vCPUs (AMD EPYC).", "the free atom in r²SCAN+rVV10, in our DFT code (1 atoms): 207 s on 8 vCPUs (AMD EPYC).", "the free atom in PBEsol, in our DFT code (1 atoms): 84 s on 8 vCPUs (AMD EPYC).", "the free atom in HSE06, in our DFT code (1 atoms): 171 s on 8 vCPUs (AMD EPYC).", "the free atom in DD-PBE0, in our DFT code (1 atoms): 242 s on 8 vCPUs (AMD EPYC 9755).", "the guest's own crystal, relaxed in r²SCAN, in our DFT code (2 atoms): 64 s on 8 vCPUs (AMD EPYC).", "the guest's own crystal, relaxed in r²SCAN+rVV10, in our DFT code (2 atoms): 63 s on 8 vCPUs (AMD EPYC).", "the guest's own crystal, relaxed in PBEsol, in our DFT code (2 atoms): 26 s on 8 vCPUs (AMD EPYC)."]}